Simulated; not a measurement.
{"formula": "Zr4Cu2C", "space_group": "Fd-3m", "property": "plasma frequency and Fermi velocity", "method": {"name": "r²SCAN", "program": "The DFT code and BoltzTraP2 26.3.1", "known_error": "In our tests on 28 metals, its plasma frequencies missed the measured ones by 13% in the median and were mostly too high, most of all in the magnets Fe and FeSn, at 1.7 and 2.6 times the measured."}, "notes": ["BoltzTraP2 interpolated the bands from 120 irreducible k-points. The sums over the Fermi surface are at 300 K, without spin–orbit coupling. The plasma frequency is Drude's, unscreened. All electrons are taken to have one mean free path λ, which isn't calculated. Correlations that make electrons heavier are left out."], "values": {"plasma_frequency_eV": 2.32, "rms_fermi_velocity_1e5_m_per_s": 2.34, "resistivity_times_mean_free_path_1e-16_ohm_m2": 22.3}, "structure": {"origin_choice": 2, "cell": {"a": 12.393}, "sites": [["Zr", "16c", 0, 0, 0], ["Zr", "48f", 0.4428, 0.125, 0.125], ["Cu", "32e", 0.2066, 0.2066, 0.2066], ["C", "16d", 0.5, 0.5, 0.5]], "relaxed_in": "r²SCAN", "starting_structure": "a calculated one from the Alexandria database"}, "ground_state": {"method": "r²SCAN", "program": "dft", "energy_above_hull_meV_per_atom": 29, "magnetic_order": "none"}, "notes_on_the_results": {"notes": ["On their own k-mesh, these sums have 0.64 states per eV and atom at the Fermi level."]}, "run_times": {"this_property": ["r²SCAN single point with band energies, 7 runs (28 atoms, 5×5×5 k-mesh): from 14 s (bands at 16 k-points) to 2.2 min (bands at 320 k-points) on 16 vCPUs (Intel Xeon), summing to 8.1 min.", "BoltzTraP2, band interpolation and Boltzmann transport, 4 runs (28 atoms, 16 bands): from 4 s (16 irreducible k-points) to 5 s (120 irreducible k-points) on 4 vCPUs (AMD EPYC), summing to 18 s.", "Together these used 2.2 vCPU-hours."]}}